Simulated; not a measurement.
{"reaction": "GeMe3(vinyl) → GeMe3 + vinyl", "what": "Loss of vinyl from trimethyl(vinyl)germane as a radical, in the gas", "ligands": {"Me": "methyl", "vinyl": "vinyl"}, "about": "Each species is calculated as one uncharged molecule in vacuum, in its lowest form found, whatever its form in a real solid, liquid or vapour. Molecules are chosen to fill series, and some have never been made.", "series": ["Loss of vinyl from MMe3(vinyl) as a radical, in the gas", "Loss of X from GeMe3X as a radical, in the gas", "Loss of vinyl from Ge(vinyl)Z3 as a radical, in the gas"], "method": {"program": "The DFT code, in Gaussian basis sets, with all electrons and scalar relativity (X2C).", "structures": "Shapes, conformers and spins were searched with the learned potential OrbMol-v2. The lowest few of each spin were then relaxed in PBE0-D3(BJ), which also gave the harmonic vibrations. That used x2c-TZVPPall on C and H, and the energies' basis on other atoms.", "energies": "Single points on those structures, each with a search for lower electronic states, in x2c-TZVPPall (quadruple zeta from K on) with added diffuse functions, and with no counterpoise correction. Open shells are unrestricted, and so is a singlet where that lowers it. Each species has the spin that is lowest in ωB97M-V, which is the main method. ωB97M(2) is a double hybrid.", "CCSD(T)": "On restricted Hartree–Fock orbitals, in x2c-TZVPPall, plus MP2's change on going to x2c-QZVPPall with added diffuse functions. Hf to Hg instead have cc-pwCVTZ-PP and cc-pwCVQZ-PP, with core potentials. The valence is correlated, with any shells just under it, and the rest is frozen. It isn't extrapolated to a complete basis.", "thermal_terms": "An ideal gas at 1 bar, of rigid rotors with PBE0-D3(BJ)'s unscaled harmonic vibrations. The entropy of modes under about 100 cm⁻¹ is damped by Grimme's formula. Only one conformer counts, so entropies and free energies of floppy molecules are rough. All the methods share these terms, and the spin–orbit shift.", "charges_and_bond_orders": "Intrinsic charges and spin populations come from the DFT code's own form of intrinsic atomic orbitals, and bond orders are Wiberg–Mayer indices in similar orbitals.", "spin_orbit_coupling": "Only degenerate radicals' first-order lowering is counted, from their PBE0 orbitals, or for a free atom from the DFT code's built-in PBE atom."}, "check_against_measurements": "This reaction counts as unchecked, as the check had too few cases like it. On 36 measured main-group bond enthalpies (nearly all to H, halogens or alkyls, and none of them to Ga or In), ωB97M-V is off by a mean of 10 kJ/mol (3.1%), and passes the marks that were set beforehand.", "check_of_the_search": "Of 139 random reactions that were searched again, with 2.5 times the effort and other random starts, 0 of 263 species and 2 of 32 saddles came out over 4 kJ/mol lower. The largest fall in a barrier was 41 kJ/mol (13%). The reaction enthalpies moved by a mean of 0.1 kJ/mol (0.04%). That leaves out 1 whose repeat hadn't ended.", "products_less_reactants": {"enthalpy_at_298_K_kJ_per_mol": {"ωB97M-V": 368.3, "PBE0-D3(BJ)": 358.1, "r²SCAN-D4": 341.5, "ωB97M(2)": 377.1, "CCSD(T)": 373.7}, "agreement": "The 5 values agree on its sign. They span 36 kJ/mol, or 10% of ωB97M-V's.", "its_parts_kJ_per_mol": {"ωB97M-V electronic energy": 383.0, "spin–orbit shift": 0.0, "PBE0-D3(BJ) zero-point energy": -17.9, "heating to 298 K": 3.3}, "PBE0-D3(BJ)_entropy_at_298_K_J_per_mol_K": 176, "ωB97M-V_Gibbs_energy_at_1_bar_kJ_per_mol": {"298 K": 316, "500 K": 280, "700 K": 244}, "D3(BJ)_dispersion's_part_of_PBE0's_value_kJ_per_mol": 10.7}, "the_broken_bond_in_PBE0-D3(BJ)": {"ligand": "vinyl", "distances_Å": {"Ge–C": 1.942}, "bond_order": 0.89, "relaxed_force_constant_N_per_m": 265, "ligand's_intrinsic_charge_e": -0.26, "ligand's_Bader_charge_e": -0.44, "electronic_energy_to_part_the_unrelaxed_fragments_kJ_per_mol": 392, "their_relaxation_afterwards_kJ_per_mol": {"the rest": 0, "the ligand": -19}}, "ceilings_on_the_rate": {"method": "A rough ceiling, as no path was searched: the equilibrium constant, times the rate at which the two products would rejoin if every collision of hard spheres 5 Å across did so, and at most kT/h. A barrier to rejoining, a change of spin or the need to line up makes the real rate lower, perhaps by powers of ten. It's the forward rate alone, in the high-pressure limit, so a small molecule at a reactor's pressure can be far slower, and a surface far faster. The rates aren't checked against measurements, and an error of 10 kJ/mol changes one 8-fold at 300 °C. The methods share their entropies, whose error can be tenfold too, and isn't in the spread.", "200 °C": {"log10_of_the_rate_per_s": {"ωB97M-V": -21.5, "PBE0-D3(BJ)": -20.4, "r²SCAN-D4": -18.5, "ωB97M(2)": -22.5, "CCSD(T)": -22.1}, "spread_across_methods_in_powers_of_ten": 3.9, "in_ωB97M-V": {"set_by": "the products' parting", "ΔH_kJ_per_mol": 368, "log10_of_the_prefactor_of_exp(−ΔH/RT)_per_s": 19.1}}, "300 °C": {"log10_of_the_rate_per_s": {"ωB97M-V": -14.4, "PBE0-D3(BJ)": -13.5, "r²SCAN-D4": -12.0, "ωB97M(2)": -15.2, "CCSD(T)": -14.9}, "spread_across_methods_in_powers_of_ten": 3.2, "in_ωB97M-V": {"set_by": "the products' parting", "ΔH_kJ_per_mol": 367, "log10_of_the_prefactor_of_exp(−ΔH/RT)_per_s": 19.0}}, "400 °C": {"log10_of_the_rate_per_s": {"ωB97M-V": -9.5, "PBE0-D3(BJ)": -8.7, "r²SCAN-D4": -7.4, "ωB97M(2)": -10.2, "CCSD(T)": -9.9}, "spread_across_methods_in_powers_of_ten": 2.8, "in_ωB97M-V": {"set_by": "the products' parting", "ΔH_kJ_per_mol": 366, "log10_of_the_prefactor_of_exp(−ΔH/RT)_per_s": 18.9}}}, "species": [{"species": "GeMe3(vinyl)", "name": "trimethyl(vinyl)germane", "formula": "C5H12Ge", "spin": "singlet", "starts_relaxed": {"by the learned potential": 32, "by DFT, until clearly higher": 2}, "in_PBE0-D3(BJ)": {"bonds_to_the_centre": [{"ligand": "Me", "count": 3, "distances_Å": {"Ge–C": 1.952}, "bond_order": 0.91, "relaxed_force_constant_N_per_m": 256, "ligand's_intrinsic_charge_e": -0.25}, {"ligand": "vinyl", "count": 1, "distances_Å": {"Ge–C": 1.942}, "bond_order": 0.89, "relaxed_force_constant_N_per_m": 265, "ligand's_intrinsic_charge_e": -0.26}], "angles_degrees": {"C–Ge–C": [109, 110]}, "centre's_charge_e": {"intrinsic": 1.01, "Bader": 1.62}, "dipole_moment_D": 0.21, "highest_filled_level_eV": -7.51, "orbital_gap_eV": 7.28, "zero_point_energy_kJ_per_mol": 399.2, "entropy_at_298_K_J_per_mol_K": 412, "strongest_harmonic_infrared_bands_[cm⁻¹,km/mol]": [[608, 55], [841, 136], [988, 34], [1257, 33], [3146, 58]], "atoms_Å": "Ge 0.000 0.000 0.000; C 1.893 -0.205 -0.428; H 2.399 -0.782 0.347; H 2.375 0.771 -0.499; H 2.013 -0.724 -1.379; C -0.175 0.945 1.699; H 0.303 0.381 2.501; H -1.227 1.081 1.951; H 0.300 1.925 1.638; C -0.904 0.990 -1.415; H -1.963 1.115 -1.184; H -0.814 0.471 -2.370; H -0.456 1.979 -1.518; C -1.822 -2.178 -0.586; C -0.810 -1.757 0.163; H -2.255 -3.168 -0.473; H -2.268 -1.550 -1.352; H -0.410 -2.436 0.915"}}, {"species": "GeMe3", "name": "trimethylgermanium", "formula": "C3H9Ge", "spin": "doublet", "⟨S²⟩_in_ωB97M-V": 0.751, "starts_relaxed": {"by the learned potential": 16, "by DFT, until clearly higher": 1}, "in_PBE0-D3(BJ)": {"bonds_to_the_centre": [{"ligand": "Me", "count": 3, "distances_Å": {"Ge–C": 1.962}, "bond_order": 0.94, "relaxed_force_constant_N_per_m": 238, "ligand's_intrinsic_charge_e": -0.24}], "angles_degrees": {"C–Ge–C": [110]}, "centre's_charge_e": {"intrinsic": 0.71, "Bader": 1.12}, "centre's_intrinsic_spin_population": 0.85, "dipole_moment_D": 0.63, "highest_filled_level_eV": -5.24, "orbital_gap_eV": 3.33, "zero_point_energy_kJ_per_mol": 285.1, "entropy_at_298_K_J_per_mol_K": 354, "strongest_harmonic_infrared_bands_[cm⁻¹,km/mol]": [[592, 64], [840, 120], [3043, 33], [3132, 24], [3158, 20]], "atoms_Å": "Ge 0.000 0.000 0.000; C 1.305 0.403 -1.408; H 0.815 0.469 -2.379; H 1.784 1.363 -1.193; H 2.074 -0.368 -1.454; C -1.364 1.409 0.058; H -0.885 2.368 0.274; H -2.096 1.201 0.838; H -1.881 1.484 -0.898; C 0.912 -0.106 1.733; H 1.391 0.853 1.950; H 1.676 -0.882 1.718; H 0.201 -0.328 2.529"}}, {"species": "vinyl", "name": "vinyl radical", "formula": "C2H3", "smiles": "[CH]=C", "spin": "doublet", "⟨S²⟩_in_ωB97M-V": 0.762}], "run_times": ["search over shapes, conformers and spins, with the learned potential OrbMol-v2, 3 runs (5 to 18 atoms): 14 to 172 s each on 4 vCPUs (AMD EPYC).", "PBE0-D3(BJ) relaxations and vibrations, in the DFT code (18 atoms): 153 s on 8 vCPUs (AMD EPYC).", "single points in four functionals, with PBE0's charges and bond orders, in the DFT code (18 atoms): 96 s on 8 vCPUs (AMD EPYC).", "PBE0-D3(BJ) relaxations and vibrations, in the DFT code, 2 runs (5 to 13 atoms): 19 to 67 s each on 4 vCPUs (AMD EPYC).", "single points in four functionals, with PBE0's charges and bond orders, in the DFT code, 2 runs (5 to 13 atoms): 16 to 63 s each on 4 vCPUs (AMD EPYC).", "CCSD(T) in a triple-zeta basis, and MP2 in a quadruple-zeta one, in the DFT code, 2 runs (13 to 18 atoms): 96 to 154 s each on 16 vCPUs (AMD EPYC).", "CCSD(T) in a triple-zeta basis, and MP2 in a quadruple-zeta one, in the DFT code (5 atoms): 8 s on 4 vCPUs (AMD EPYC).", "PBE0-D3(BJ) single points of the two unrelaxed fragments, in the DFT code (13 atoms): 7 s on 4 vCPUs (AMD EPYC)."]}